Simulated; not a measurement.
{"formula": "HfCrAl5", "space_group": "P4/mmm", "property": "relaxed structure and formation energy", "method": {"name": "r²SCAN", "program": "dft", "known_error": "On magnetic metals in our tests, it missed measured formation enthalpies by 0.08 eV per atom and volumes by 2% on average. Its competing phases and elements may have used any of our builds. Put on one zero, their energies agreed within 0.13 meV per atom in nine of ten, but about one magnetic run in fifty ended in another state."}, "notes": ["A learned potential took the relaxation's first steps, and DFT finished it. No distortion of lower symmetry was looked for, except any that an order of spins or orbitals brings, so the crystal may be unstable against one.", "The values with spin–orbit coupling rest on a further run, with no atom moved and the spins started along c. All the others leave it out.", "The hull is built from a list of measured and predicted phases of these elements, in the same method. Most of those were relaxed by a learned potential and then loosely by DFT, which in a few left the potential's cell as it was.", "In our tests the cohesive energies of 22 transition metals missed by 0.4 eV per atom on average, and a compound carries its elements' errors in proportion.", "The states at the Fermi level are averaged over about 0.1 eV.", "A label such as Al1 counts that element's sites, in the structure's order.", "The formation energy is relative to hcp Hf, antiferromagnetic bcc Cr and fcc Al.", "Our list of phases has no other structure of this formula, so none was compared.", "r²SCAN puts the magnetic metals Cr, Fe and Co too low in energy beside many of their compounds, so one that has been made can seem unstable, most of all where that element is among its competing phases. In our tests, the formation energies of CoSb, Co₂P, Zr₂Co, HfCo₂, FeGe, FeSi and Cr₃Si lay about 0.1 to 0.2 eV per atom above measured ones, but those of Pt's alloys with Cr or Fe (CrPt₃, FePt, FePt₃ and Fe₃Pt) lay about as far below.", "r²SCAN can give a metal moments that are too large, or that the real one lacks, and can choose the wrong order."], "values": {"formation_energy_eV_per_atom": -0.217, "energy_above_hull_meV_per_atom": 124, "cohesive_energy_eV_per_atom": 4.19, "band_gap_eV": 0.0, "states_at_fermi_level_per_eV_per_atom": 0.37, "unenhanced_sommerfeld_coefficient_mJ_per_K2_per_mol_of_atoms": 0.88, "density_g_per_cm3": 5.09, "volume_Å3_per_atom": 17.03, "magnetic_order": "ferromagnetic", "kind_of_order_is_decided_in_this_method": true, "net_moment_μB_per_formula_unit": 2.7, "formation_energy_with_spin_orbit_eV_per_atom": -0.216, "band_gap_with_spin_orbit_eV": 0.0, "states_at_fermi_level_with_spin_orbit_per_eV_per_atom": 0.37, "dimensions_of_bonding": 3, "is_polar": false, "nearest_neighbours_Å": {"Cr–Al": 2.52, "Al–Al": 2.8, "Hf–Al": 2.89}, "neighbours": {"Hf": "12 Al (8 at 2.89 and 4 at 2.97 Å) and 2 Cr at 3.39 Å", "Cr": "8 Al at 2.52 Å and 2 Hf at 3.39 Å", "Al1": "8 Al at 2.89 Å and 4 Hf at 2.97 Å [cuboctahedron]", "Al2": "2 Cr at 2.52 Å (112° apart), 7 Al (1 at 2.80, 2 at 2.89 and 4 at 2.97 Å) and 2 Hf at 2.89 Å"}, "lowest_mixture_of_other_formulas": [{"formula": "HfAl3", "space_group": "I4/mmm", "share_of_atoms": 0.571, "formation_energy_eV_per_atom": -0.439, "structure_is_from": "the Materials Project"}, {"formula": "CrAl3", "space_group": "I4/mmm", "share_of_atoms": 0.286, "formation_energy_eV_per_atom": -0.201, "structure_is_from": "the Materials Project"}, {"formula": "CrAl", "space_group": "Pm-3m", "share_of_atoms": 0.143, "formation_energy_eV_per_atom": -0.232, "structure_is_by_analogy": true}], "energy_above_that_mixture_meV_per_atom": 124}, "structure": {"cell": {"a": 4.193, "c": 6.779}, "sites": [["Hf", "1a", 0, 0, 0], ["Cr", "1b", 0, 0, 0.5], ["Al", "1c", 0.5, 0.5, 0], ["Al", "4i", 0, 0.5, 0.2931]], "relaxed_in": "r²SCAN", "before_relaxation": {"source": "a guess, made by putting other elements into a known structure and scaling its cell", "space_group": "P4/mmm", "cell": {"a": 4.16, "c": 6.811}, "sites": [["Hf", "1a", 0, 0, 0], ["Cr", "1b", 0, 0, 0.5], ["Al", "1c", 0.5, 0.5, 0], ["Al", "4i", 0, 0.5, 0.3074]]}}, "run_times": {"relaxation_and_ground_state": ["The learned potential PET-OMat, first guess at the structure, which DFT may not use (7 atoms): 7 s on 4 vCPUs (Intel Xeon).", "r²SCAN single point, 11 runs: from 8 s (7 atoms, 72 k-points, spin-polarised) to 24 s (14 atoms, 200 k-points, spin-polarised, light settings) on 4 vCPUs, summing to 2.9 min.", "r²SCAN single point, 5 runs (spin-polarised): from 7 s (14 atoms, 192 k-points, light settings) to 28 s (28 atoms, 196 k-points) on 16 vCPUs (AMD EPYC), summing to 72 s.", "r²SCAN relaxation, 5 runs (spin-polarised): from 9 s (7 atoms, 384 k-points, 5 steps) to 33 s (28 atoms, 98 k-points, 5 steps) on 16 vCPUs (AMD EPYC), summing to 1.9 min.", "r²SCAN single point with band energies (7 atoms, 784 k-points, bands at 186 k-points, spin-polarised): 10 s on 16 vCPUs (AMD EPYC).", "r²SCAN single point with density of states (7 atoms, 245 k-points, 1,960-point k-mesh for the density of states, spin-polarised): 8 s on 16 vCPUs (AMD EPYC).", "r²SCAN+SOC single point with density of states (7 atoms, 245 k-points, 1,960-point k-mesh for the density of states): 17 s on 16 vCPUs (AMD EPYC).", "Together these used 71 vCPU-minutes."]}}